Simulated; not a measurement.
{"formula": "MnRhVSe4", "space_group": "P1", "property": "band gap", "method": {"name": "HSE06, without phonons or spin–orbit coupling", "program": "dft", "known_error": "In our tests on 44 magnetic insulators of 3d metals, HSE06 missed the measured gap, mostly an edge of absorption, by 0.7 eV on average, and was usually too wide."}, "notes": ["Whether the gap is direct is judged in the zone of the magnetic cell, which is 4 times as large as the crystal's primitive cell and folds its bands.", "HSE06 can open a false gap in a magnetic chalcogenide, pnictide or intermetallic compound of V, Cr, Fe, Co or Ni that is really a metal, or make a real gap far too wide: in one of our tests three times the measured one.", "The remaining notes are on the crystal's structure and ground state.", "r²SCAN can choose the wrong magnetic order, or give one to a crystal that really has none."], "caution": "The crystal's structure or ground state is in some doubt; see the notes after the results.", "structure": {"cell": {"a": 3.708, "b": 6.268, "c": 6.915, "alpha": 114.5, "beta": 104.82, "gamma": 92.74}, "sites": [["Mn", "1a", 0, 0, 0], ["Rh", "1a", 0.7085, 0.7319, 0.4823], ["V", "1a", 0.2866, 0.3027, 0.5057], ["Se", "1a", 0.0777, 0.4794, 0.2455], ["Se", "1a", 0.3399, 0.024, 0.7094], ["Se", "1a", 0.6387, 0.9865, 0.2741], ["Se", "1a", 0.8996, 0.5512, 0.7515]], "relaxed_in": "r²SCAN", "starting_structure": "a calculated one from the Open Quantum Materials Database"}, "values": {"band_gap_eV": 0.95, "gap_type": "indirect, but nearly direct", "least_direct_gap_eV": 0.97}, "ground_state": {"method": "r²SCAN", "program": "dft", "energy_above_hull_meV_per_atom": 42, "band_gap_eV": 0.24, "magnetic_order": "antiferromagnetic"}, "notes_on_the_results": {"notes": ["The remaining notes are on the crystal's structure and ground state.", "The crystal's relaxation began in space group Cm with 7 atoms in the primitive cell, and didn't keep that symmetry.", "Against the structure on which the magnetic orders were first compared, the lowest one's relaxation strains the crystal by up to 2.8% and shifts atoms by up to 0.16 Å.", "Calculated moments can open a gap as narrow as this crystal's in one that is really a metal, as r²SCAN's do in TaSe₂, though a real gap may also be wider."]}, "run_times": {"this_property": ["HSE06 single point with band energies, 3 runs (28 atoms, 18 k-points, spin-polarised): from 5.6 min (bands at 10 k-points) to 7.6 min (bands at 15 k-points) on 32 vCPUs (AMD EPYC), summing to 20 min.", "PBEsol+U single point, 2 runs (28 atoms, 6 k-points, spin-polarised): 22 to 30 s each on 4 vCPUs (AMD EPYC).", "PBEsol+U search for the lowest filling of the orbitals (28 atoms, 6 k-points, spin-polarised, light settings): 3.2 min on 16 vCPUs (AMD EPYC).", "HSE06 single point with band energies (28 atoms, 18 k-points, bands at 10 k-points, spin-polarised): 24 min on 32 vCPUs (AMD EPYC).", "Together these used 25 vCPU-hours."]}}